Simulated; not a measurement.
{"material": "amorphous Ti₀.₆Si₀.₄O₂ on InGaAs₂", "family": "amorphous insulators on silicon, germanium and other cubic channels", "design": {"channel": "InGaAs2", "host": "Ti", "guest": "Si", "share": 0.4, "nitrogen": 0}, "what": "one periodic stack of amorphous Ti₀.₆Si₀.₄O₂ and InGaAs₂(001), with two interfaces", "formula": "Ga24In24Ti30As40O112Si20", "method": "A stack is periodic, with two abrupt interfaces on InGaAs₂(001), and has no native oxide, interlayer, hydrogen or fixed charge. Both of the channel's faces end in Ga and In. The insulator has just enough extra anions to take the electrons of the faces' cut bonds. The channel is an unstrained, ordered cell of eight atoms, and not a random alloy. The insulator was melted and quenched between the faces by the learned potential PET-MAD, with every mass set to 25 u, under restraints that keep the channel whole, its back bonds free of anions, the anions apart and the film unpolarised. Then r²SCAN relaxed it for up to about eight steps at one k-point, with the channel's inner planes held, and lined up the two sides by the potentials at their atoms. The insulator's edges are medians over 6 cells of the glass alone, which PET-MAD quenched and r²SCAN relaxed. They are from PBE0 with 1/ε∞ of exact exchange, in one snapshot of PET-MAD's zero-point and 300 K vibrations. The channel's edges are HSE06's at r²SCAN's lattice, with the valence edge raised as spin–orbit coupling raises r²SCAN's. The code is our DFT code, but for the channel's lattice and spin–orbit shift and the glass's ε∞, which are VASP's.", "check_against_measurements": {"summary": "This method failed its check, against internal photoemission from one group on 12 channels and photoemission from seven groups on silicon. Between channels, a change in the insulator's conduction edge over the channel's valence edge was 0.68 eV off (root mean square), where 0.5 was allowed and predicting no change gives 0.70. A change of insulator was 0.69 eV off for electrons, against 0.64, and 0.87 for holes, against 0.92. Without silica, both were about twice as far off as predicting no change. Against internal photoemission, the conduction edges of insulators other than silica lay 0.5 eV too low on silicon, on average, and 0.5 eV too high on germanium. Barriers for holes were 0.7 eV too high on average, and Al₂O₃'s and HfO₂'s on silicon 0.9 to 2.3 eV too high. Nine of the alloy channels weren't compared, SiGe among them. The channel's gap, which the barrier for electrons subtracts, is unchecked, as are the density, the permittivity and the bonds.", "properties": {}}, "caveats": ["The potential feels no long-range field, and it sets where the ions near the interface end up, and so the interface's dipole. Melting eight pairs again in r²SCAN moved their mean barriers by up to 0.7 eV, and the standard errors leave that out.", "A stack has a gap if r²SCAN gives it over 0.3 eV at its one k-point. The others are averaged in, and the mean is unsound if they are the majority.", "By our own rule, a cell is partly crystallised if its cations' strongest Bragg peak is over half a perfect crystal's. Glassy ones have 0.15 to 0.4 of it, and some lie between.", "The hybrid's gaps of these glasses can miss those of real films by about 2 eV either way. Silica's is 9.9 eV against a measured 8.9 (Afanas'ev and Stesmans, 2000)."], "this_stack": {"electron_barrier_ev": 2.144, "hole_barrier_ev": 3.454, "r2scan_gap_at_one_k_point_ev": 1.2}, "mean_of_all_stacks": {"electron_barrier_ev": 2.17, "hole_barrier_ev": 3.428, "percent_with_a_gap": 100.0}, "partly_crystallised": false, "strongest_bragg_peak_of_the_cations": 0.141, "mean_atom_of_the_channel_faces": {"bonds_to_insulator_anions": 2.312, "bonds_to_insulator_cations": 0.188, "bonds_along_the_face": 0.0, "share_with_under_four_bonds": 0.0}, "largest_force_left_ev_angstrom": 0.054, "quench_ps": 13.8, "structure_from_learned_potential": {"lattice_angstrom": [[11.782, 0.0, 0.0], [0.0, 11.782, 0.0], [0.0, 0.0, 33.164]], "sites_fractional": [["Ga", 0.9837, 0.9757, 0.4431], ["In", 0.2857, 0.3049, 0.4419], ["Ga", 0.9897, 0.5198, 0.4365], ["In", 0.2195, 0.7322, 0.4674], ["Ga", 0.5385, 0.0489, 0.4473], ["In", 0.7863, 0.2841, 0.4404], ["Ga", 0.5057, 0.4982, 0.4466], ["In", 0.7591, 0.7581, 0.4376], ["As", 0.119, 0.3914, 0.3988], ["As", 0.3941, 0.1421, 0.4027], ["As", 0.1268, 0.8663, 0.4038], ["As", 0.3844, 0.64, 0.4094], ["As", 0.6178, 0.3767, 0.3987], ["As", 0.8968, 0.1295, 0.401], ["As", 0.612, 0.889, 0.4037], ["As", 0.8827, 0.6361, 0.3893], ["Ga", 0.0097, 0.2556, 0.3555], ["In", 0.2549, 0.0038, 0.359], ["Ga", 0.0115, 0.7599, 0.3535], ["In", 0.262, 0.5155, 0.357], ["Ga", 0.5047, 0.2539, 0.3543], ["In", 0.7539, 0.0059, 0.3567], ["Ga", 0.4958, 0.7532, 0.3588], ["In", 0.7468, 0.4988, 0.3529], ["As", 0.1151, 0.125, 0.3108], ["As", 0.385, 0.375, 0.3108], ["As", 0.1151, 0.625, 0.3108], ["As", 0.385, 0.875, 0.3108], ["As", 0.6151, 0.125, 0.3108], ["As", 0.885, 0.375, 0.3108], ["As", 0.6151, 0.625, 0.3108], ["As", 0.885, 0.875, 0.3108], ["Ga", 0.0, 0.0, 0.2664], ["In", 0.25, 0.25, 0.2664], ["Ga", 0.0, 0.5, 0.2664], ["In", 0.25, 0.75, 0.2664], ["Ga", 0.5, 0.0, 0.2664], ["In", 0.75, 0.25, 0.2664], ["Ga", 0.5, 0.5, 0.2664], ["In", 0.75, 0.75, 0.2664], ["As", 0.1151, 0.375, 0.222], ["As", 0.385, 0.125, 0.222], ["As", 0.1151, 0.875, 0.222], ["As", 0.385, 0.625, 0.222], ["As", 0.6151, 0.375, 0.222], ["As", 0.885, 0.125, 0.222], ["As", 0.6151, 0.875, 0.222], ["As", 0.885, 0.625, 0.222], ["Ga", 0.0, 0.25, 0.1776], ["In", 0.25, 0.0, 0.1776], ["Ga", 0.0, 0.75, 0.1776], ["In", 0.25, 0.5, 0.1776], ["Ga", 0.5, 0.25, 0.1776], ["In", 0.75, 0.0, 0.1776], ["Ga", 0.5, 0.75, 0.1776], ["In", 0.75, 0.5, 0.1776], ["As", 0.1151, 0.125, 0.1332], ["As", 0.385, 0.375, 0.1332], ["As", 0.1151, 0.625, 0.1332], ["As", 0.385, 0.875, 0.1332], ["As", 0.6151, 0.125, 0.1332], ["As", 0.885, 0.375, 0.1332], ["As", 0.6151, 0.625, 0.1332], ["As", 0.885, 0.875, 0.1332], ["Ga", 0.0014, 0.0024, 0.0887], ["In", 0.2413, 0.2559, 0.0865], ["Ga", 0.9905, 0.5077, 0.0922], ["In", 0.2453, 0.7544, 0.0923], ["Ga", 0.4923, 0.0147, 0.0891], ["In", 0.7489, 0.2471, 0.0848], ["Ga", 0.5006, 0.4989, 0.0916], ["In", 0.7407, 0.7596, 0.0894], ["As", 0.1107, 0.4036, 0.0482], ["As", 0.3717, 0.1243, 0.0387], ["As", 0.118, 0.8741, 0.046], ["As", 0.3878, 0.6322, 0.0526], ["As", 0.594, 0.3745, 0.0433], ["As", 0.9007, 0.1287, 0.0412], ["As", 0.6213, 0.9053, 0.0478], ["As", 0.8693, 0.6231, 0.0479], ["Ga", 0.9977, 0.2857, 0.0025], ["In", 0.2738, 0.9575, 0.9969], ["Ga", 0.9927, 0.7472, 0.009], ["In", 0.2409, 0.5421, 0.004], ["Ga", 0.4473, 0.2866, 0.9969], ["In", 0.7579, 0.015, 0.9964], ["Ga", 0.4996, 0.7709, 0.0161], ["In", 0.7448, 0.4887, 0.0037], ["Ti", 0.9568, 0.734, 0.4977], ["O", 0.3197, 0.3852, 0.8313], ["O", 0.801, 0.1724, 0.6939], ["O", 0.3129, 0.6988, 0.5169], ["O", 0.7031, 0.4792, 0.9422], ["O", 0.7118, 0.856, 0.8433], ["Si", 0.1412, 0.5371, 0.612], ["O", 0.7258, 0.3047, 0.8062], ["Ti", 0.7666, 0.5015, 0.5014], ["O", 0.398, 0.6984, 0.5957], ["O", 0.2446, 0.9749, 0.5015], ["Ti", 0.2287, 0.1475, 0.7413], ["Ti", 0.4026, 0.3131, 0.8761], ["O", 0.7315, 0.2838, 0.6175], ["O", 0.5642, 0.6754, 0.7342], ["O", 0.3408, 0.2125, 0.7162], ["O", 0.3225, 0.6157, 0.9544], ["Ti", 0.6404, 0.9641, 0.8053], ["O", 0.1723, 0.7991, 0.685], ["Ti", 0.8256, 0.1808, 0.6398], ["Ti", 0.4227, 0.8452, 0.608], ["Si", 0.2174, 0.9235, 0.6702], ["Si", 0.0563, 0.5701, 0.9368], ["Si", 0.6294, 0.7225, 0.9377], ["Ti", 0.3697, 0.217, 0.5928], ["Si", 0.0303, 0.9909, 0.6078], ["O", 0.5207, 0.4114, 0.8766], ["Ti", 0.6705, 0.1562, 0.7247], ["O", 0.5041, 0.2705, 0.945], ["O", 0.2917, 0.3423, 0.5514], ["O", 0.2028, 0.2449, 0.7842], ["O", 0.5125, 0.2776, 0.5017], ["Ti", 0.8087, 0.4112, 0.7769], ["O", 0.0891, 0.6838, 0.827], ["O", 0.5159, 0.9727, 0.8427], ["Si", 0.7547, 0.7227, 0.8365], ["O", 0.5928, 0.0589, 0.6972], ["O", 0.874, 0.441, 0.4626], ["O", 0.659, 0.1576, 0.9857], ["O", 0.1376, 0.4014, 0.6177], ["O", 0.8902, 0.7219, 0.845], ["O", 0.0826, 0.2533, 0.5593], ["O", 0.4346, 0.5341, 0.5473], ["Ti", 0.2464, 0.4909, 0.6972], ["O", 0.3828, 0.4292, 0.4735], ["Si", 0.6373, 0.2248, 0.5055], ["O", 0.1102, 0.8513, 0.8629], ["Si", 0.8479, 0.8388, 0.9363], ["O", 0.7614, 0.8768, 0.6699], ["Si", 0.1893, 0.3418, 0.8167], ["O", 0.5676, 0.8962, 0.6113], ["O", 0.0532, 0.1018, 0.8885], ["O", 0.8204, 0.5284, 0.5542], ["O", 0.0296, 0.0364, 0.4906], ["O", 0.1417, 0.46, 0.7994], ["O", 0.4571, 0.0988, 0.5799], ["O", 0.1706, 0.9605, 0.9478], ["O", 0.2324, 0.2022, 0.6244], ["O", 0.7654, 0.7288, 0.9302], ["O", 0.494, 0.3171, 0.5776], ["O", 0.9686, 0.284, 0.6549], ["O", 0.4807, 0.0046, 0.4949], ["Ti", 0.634, 0.967, 0.8916], ["Ti", 0.2425, 0.756, 0.8441], ["Ti", 0.2702, 0.8966, 0.7601], ["O", 0.6132, 0.704, 0.9859], ["O", 0.2824, 0.3021, 0.9111], ["O", 0.149, 0.4654, 0.9429], ["Si", 0.5147, 0.8034, 0.7311], ["O", 0.6877, 0.0768, 0.7738], ["Ti", 0.6109, 0.1947, 0.5986], ["O", 0.307, 0.0488, 0.7821], ["O", 0.9515, 0.8328, 0.9057], ["O", 0.3123, 0.3706, 0.9848], ["Ti", 0.6447, 0.4999, 0.8904], ["O", 0.0874, 0.6315, 0.739], ["O", 0.961, 0.2979, 0.9109], ["O", 0.0799, 0.6425, 0.9788], ["O", 0.5392, 0.6298, 0.9188], ["O", 0.3698, 0.4178, 0.6786], ["Ti", 0.7545, 0.2295, 0.8531], ["O", 0.0906, 0.976, 0.5645], ["O", 0.9311, 0.7197, 0.5506], ["Ti", 0.0477, 0.5765, 0.7895], ["O", 0.1771, 0.2613, 0.4863], ["Si", 0.0104, 0.7481, 0.8687], ["O", 0.9582, 0.7719, 0.6994], ["O", 0.6582, 0.1415, 0.4661], ["O", 0.5729, 0.8772, 0.768], ["O", 0.3343, 0.9078, 0.6474], ["O", 0.3619, 0.8971, 0.5631], ["O", 0.8296, 0.6744, 0.6203], ["O", 0.0854, 0.1661, 0.7207], ["Ti", 0.8453, 0.3904, 0.9261], ["O", 0.1898, 0.5789, 0.6563], ["O", 0.2757, 0.143, 0.5479], ["O", 0.0916, 0.8241, 0.5047], ["O", 0.4237, 0.1829, 0.8498], ["O", 0.8939, 0.8539, 0.4647], ["O", 0.1212, 0.2527, 0.9688], ["O", 0.7343, 0.3239, 0.5006], ["O", 0.7668, 0.9533, 0.9329], ["Ti", 0.3994, 0.7212, 0.9324], ["Ti", 0.3748, 0.5199, 0.7965], ["Ti", 0.1424, 0.9796, 0.8968], ["O", 0.6995, 0.0811, 0.627], ["O", 0.3781, 0.8051, 0.7409], ["Ti", 0.0129, 0.2954, 0.7074], ["O", 0.7048, 0.4996, 0.7519], ["O", 0.2226, 0.5777, 0.576], ["O", 0.3127, 0.7728, 0.892], ["Si", 0.3399, 0.6315, 0.5576], ["O", 0.6598, 0.1642, 0.5485], ["O", 0.7165, 0.6888, 0.7912], ["Ti", 0.4303, 0.3903, 0.5309], ["O", 0.5713, 0.8381, 0.9193], ["O", 0.1245, 0.9893, 0.6439], ["Ti", 0.6298, 0.9465, 0.6575], ["O", 0.1325, 0.3937, 0.7094], ["O", 0.0547, 0.6269, 0.4722], ["O", 0.9101, 0.5145, 0.7985], ["O", 0.8928, 0.8448, 0.9827], ["O", 0.577, 0.2819, 0.7212], ["Si", 0.6279, 0.6031, 0.7684], ["O", 0.0727, 0.6518, 0.8986], ["O", 0.2405, 0.9934, 0.7133], ["O", 0.6921, 0.627, 0.8636], ["O", 0.902, 0.3409, 0.743], ["O", 0.8152, 0.6519, 0.4857], ["O", 0.3166, 0.6312, 0.8255], ["O", 0.7679, 0.4074, 0.8746], ["O", 0.6227, 0.5239, 0.4839], ["O", 0.8629, 0.3526, 0.9831], ["Ti", 0.3726, 0.0377, 0.8346], ["O", 0.93, 0.5203, 0.9333], ["Si", 0.8945, 0.6179, 0.5816], ["O", 0.948, 0.8849, 0.6179], ["Ti", 0.8756, 0.793, 0.6522], ["Si", 0.1969, 0.2499, 0.5328], ["O", 0.5268, 0.5486, 0.7966], ["O", 0.278, 0.0246, 0.8758], ["O", 0.3935, 0.8278, 0.978], ["Si", 0.2123, 0.3405, 0.9505], ["O", 0.7175, 0.2376, 0.9126], ["O", 0.9637, 0.112, 0.6128], ["Ti", 0.0933, 0.2567, 0.6142], ["Ti", 0.3722, 0.0177, 0.5316], ["Si", 0.1149, 0.9584, 0.5165], ["O", 0.0116, 0.5725, 0.602], ["O", 0.126, 0.8383, 0.7582], ["O", 0.7017, 0.0776, 0.8547], ["Si", 0.6165, 0.1893, 0.9412], ["O", 0.1119, 0.2982, 0.8535], ["O", 0.3073, 0.8684, 0.816], ["O", 0.4787, 0.2178, 0.6418], ["O", 0.567, 0.0709, 0.9209], ["O", 0.9033, 0.2076, 0.8442], ["Ti", 0.4512, 0.2871, 0.6886], ["Si", 0.0822, 0.7597, 0.7194], ["O", 0.3196, 0.5286, 0.7473], ["O", 0.5364, 0.8475, 0.6869], ["Si", 0.0111, 0.2247, 0.8739]]}, "structure_after_r2scan": {"lattice_angstrom": [[11.782, 0.0, 0.0], [0.0, 11.782, 0.0], [0.0, 0.0, 33.164]], "sites_fractional": [["Ga", 0.9869, 0.9596, 0.4454], ["In", 0.2778, 0.2887, 0.4399], ["Ga", 0.9813, 0.5084, 0.4337], ["In", 0.2156, 0.7144, 0.4674], ["Ga", 0.5367, 0.0417, 0.4419], ["In", 0.7839, 0.2702, 0.4381], ["Ga", 0.4985, 0.4823, 0.4458], ["In", 0.7578, 0.7495, 0.4357], ["As", 0.1156, 0.3828, 0.3979], ["As", 0.391, 0.135, 0.3995], ["As", 0.1266, 0.8543, 0.4041], ["As", 0.3833, 0.6331, 0.4098], ["As", 0.6148, 0.3663, 0.398], ["As", 0.9021, 0.1178, 0.4018], ["As", 0.6111, 0.8797, 0.4015], ["As", 0.8799, 0.6303, 0.387], ["Ga", 0.0059, 0.2498, 0.3552], ["In", 0.2492, 0.9968, 0.3591], ["Ga", 0.0089, 0.7571, 0.3532], ["In", 0.2585, 0.5117, 0.3574], ["Ga", 0.5012, 0.2503, 0.353], ["In", 0.7538, 0.0033, 0.357], ["Ga", 0.4931, 0.7476, 0.358], ["In", 0.7408, 0.4928, 0.3529], ["As", 0.1151, 0.125, 0.3108], ["As", 0.385, 0.375, 0.3108], ["As", 0.1151, 0.625, 0.3108], ["As", 0.385, 0.875, 0.3108], ["As", 0.6151, 0.125, 0.3108], ["As", 0.885, 0.375, 0.3108], ["As", 0.6151, 0.625, 0.3108], ["As", 0.885, 0.875, 0.3108], ["Ga", 0.0, 0.0, 0.2664], ["In", 0.25, 0.25, 0.2664], ["Ga", 0.0, 0.5, 0.2664], ["In", 0.25, 0.75, 0.2664], ["Ga", 0.5, 0.0, 0.2664], ["In", 0.75, 0.25, 0.2664], ["Ga", 0.5, 0.5, 0.2664], ["In", 0.75, 0.75, 0.2664], ["As", 0.1151, 0.375, 0.222], ["As", 0.385, 0.125, 0.222], ["As", 0.1151, 0.875, 0.222], ["As", 0.385, 0.625, 0.222], ["As", 0.6151, 0.375, 0.222], ["As", 0.885, 0.125, 0.222], ["As", 0.6151, 0.875, 0.222], ["As", 0.885, 0.625, 0.222], ["Ga", 0.0, 0.25, 0.1776], ["In", 0.25, 0.0, 0.1776], ["Ga", 0.0, 0.75, 0.1776], ["In", 0.25, 0.5, 0.1776], ["Ga", 0.5, 0.25, 0.1776], ["In", 0.75, 0.0, 0.1776], ["Ga", 0.5, 0.75, 0.1776], ["In", 0.75, 0.5, 0.1776], ["As", 0.1151, 0.125, 0.1332], ["As", 0.385, 0.375, 0.1332], ["As", 0.1151, 0.625, 0.1332], ["As", 0.385, 0.875, 0.1332], ["As", 0.6151, 0.125, 0.1332], ["As", 0.885, 0.375, 0.1332], ["As", 0.6151, 0.625, 0.1332], ["As", 0.885, 0.875, 0.1332], ["Ga", 0.0036, 0.9986, 0.0884], ["In", 0.246, 0.2494, 0.0859], ["Ga", 0.9935, 0.5047, 0.0914], ["In", 0.2492, 0.7501, 0.0915], ["Ga", 0.4958, 0.0093, 0.088], ["In", 0.7499, 0.2435, 0.0848], ["Ga", 0.5037, 0.4944, 0.0905], ["In", 0.746, 0.7531, 0.0889], ["As", 0.1113, 0.3943, 0.0474], ["As", 0.3705, 0.111, 0.0365], ["As", 0.117, 0.8665, 0.0444], ["As", 0.3901, 0.6253, 0.051], ["As", 0.5929, 0.3637, 0.0411], ["As", 0.8985, 0.1206, 0.0404], ["As", 0.6233, 0.8949, 0.0462], ["As", 0.8703, 0.6143, 0.0456], ["Ga", 0.9981, 0.2734, 0.002], ["In", 0.2746, 0.9376, 0.9936], ["Ga", 0.9953, 0.7366, 0.0067], ["In", 0.2451, 0.5272, 0.0035], ["Ga", 0.4467, 0.2695, 0.9943], ["In", 0.7609, 0.9996, 0.9946], ["Ga", 0.5057, 0.7581, 0.0132], ["In", 0.7474, 0.4741, 0.0018], ["Ti", 0.9477, 0.7126, 0.4968], ["O", 0.32, 0.3506, 0.8324], ["O", 0.7875, 0.1248, 0.6909], ["O", 0.2972, 0.6619, 0.5173], ["O", 0.7055, 0.4552, 0.9402], ["O", 0.7072, 0.8259, 0.8388], ["Si", 0.1248, 0.5, 0.6104], ["O", 0.7255, 0.2752, 0.8048], ["Ti", 0.7586, 0.4842, 0.4988], ["O", 0.3784, 0.6635, 0.5963], ["O", 0.2492, 0.9237, 0.5035], ["Ti", 0.2312, 0.1092, 0.7396], ["Ti", 0.4049, 0.2792, 0.8792], ["O", 0.7282, 0.2393, 0.6155], ["O", 0.5636, 0.6334, 0.7326], ["O", 0.3332, 0.1693, 0.7078], ["O", 0.3233, 0.594, 0.9524], ["Ti", 0.6284, 0.9318, 0.8027], ["O", 0.1779, 0.7619, 0.6792], ["Ti", 0.8181, 0.1343, 0.6374], ["Ti", 0.4259, 0.8066, 0.6037], ["Si", 0.2204, 0.8901, 0.6669], ["Si", 0.0594, 0.5551, 0.9356], ["Si", 0.634, 0.6995, 0.9352], ["Ti", 0.3663, 0.1823, 0.589], ["Si", 0.0286, 0.9508, 0.6085], ["O", 0.5197, 0.3826, 0.8745], ["Ti", 0.6538, 0.1183, 0.72], ["O", 0.4951, 0.2433, 0.9404], ["O", 0.2824, 0.3052, 0.5464], ["O", 0.2204, 0.2155, 0.7802], ["O", 0.5108, 0.2608, 0.4967], ["Ti", 0.8105, 0.3756, 0.7739], ["O", 0.0835, 0.6461, 0.8231], ["O", 0.5081, 0.9418, 0.8405], ["Si", 0.7506, 0.6929, 0.8342], ["O", 0.5773, 0.0222, 0.6912], ["O", 0.8643, 0.4279, 0.4583], ["O", 0.6565, 0.1367, 0.9811], ["O", 0.1055, 0.3647, 0.6116], ["O", 0.8858, 0.6933, 0.8435], ["O", 0.0793, 0.2029, 0.5554], ["O", 0.4249, 0.5016, 0.5475], ["Ti", 0.2328, 0.4549, 0.6983], ["O", 0.3746, 0.4109, 0.4714], ["Si", 0.635, 0.2075, 0.5026], ["O", 0.1074, 0.8199, 0.8556], ["Si", 0.8507, 0.8217, 0.9324], ["O", 0.764, 0.8435, 0.6719], ["Si", 0.1951, 0.3, 0.8164], ["O", 0.5758, 0.8402, 0.611], ["O", 0.0364, 0.0684, 0.8936], ["O", 0.8117, 0.506, 0.5519], ["O", 0.0397, 0.0109, 0.4935], ["O", 0.1326, 0.4138, 0.8009], ["O", 0.4576, 0.0596, 0.5779], ["O", 0.1733, 0.9164, 0.9438], ["O", 0.2294, 0.1769, 0.6203], ["O", 0.7702, 0.7097, 0.9267], ["O", 0.4839, 0.2804, 0.5729], ["O", 0.9664, 0.2296, 0.6547], ["O", 0.4732, 0.9974, 0.4887], ["Ti", 0.6341, 0.9411, 0.8892], ["Ti", 0.2416, 0.7203, 0.8419], ["Ti", 0.2718, 0.8562, 0.7579], ["O", 0.6216, 0.6904, 0.9838], ["O", 0.2773, 0.2805, 0.9104], ["O", 0.1484, 0.4485, 0.9408], ["Si", 0.5114, 0.7601, 0.73], ["O", 0.6653, 0.0466, 0.77], ["Ti", 0.6054, 0.1517, 0.5955], ["O", 0.3066, 0.0115, 0.7799], ["O", 0.9564, 0.8151, 0.9014], ["O", 0.3135, 0.356, 0.9827], ["Ti", 0.6441, 0.4717, 0.8887], ["O", 0.113, 0.5852, 0.7336], ["O", 0.9645, 0.2823, 0.9063], ["O", 0.0818, 0.6306, 0.9764], ["O", 0.5409, 0.6045, 0.9194], ["O", 0.3533, 0.384, 0.6758], ["Ti", 0.7521, 0.1962, 0.8508], ["O", 0.098, 0.9354, 0.5669], ["O", 0.9177, 0.698, 0.5495], ["Ti", 0.056, 0.5367, 0.7856], ["O", 0.1769, 0.2163, 0.4819], ["Si", 0.0089, 0.7192, 0.8644], ["O", 0.9656, 0.7202, 0.6975], ["O", 0.6581, 0.1277, 0.4622], ["O", 0.5664, 0.8374, 0.7662], ["O", 0.3283, 0.8837, 0.6378], ["O", 0.4115, 0.8475, 0.5529], ["O", 0.8163, 0.6453, 0.6194], ["O", 0.0833, 0.1196, 0.7227], ["Ti", 0.852, 0.3775, 0.9234], ["O", 0.174, 0.5334, 0.655], ["O", 0.2772, 0.1033, 0.5447], ["O", 0.0845, 0.7948, 0.5049], ["O", 0.4145, 0.1491, 0.8512], ["O", 0.8916, 0.839, 0.4644], ["O", 0.1194, 0.2374, 0.9682], ["O", 0.7316, 0.3069, 0.4988], ["O", 0.7669, 0.9337, 0.9275], ["Ti", 0.4019, 0.6985, 0.9308], ["Ti", 0.3783, 0.4781, 0.7973], ["Ti", 0.1238, 0.9414, 0.8954], ["O", 0.693, 0.0363, 0.6218], ["O", 0.3742, 0.7586, 0.7383], ["Ti", 0.0097, 0.2463, 0.7066], ["O", 0.7055, 0.4613, 0.7486], ["O", 0.2113, 0.5347, 0.5752], ["O", 0.3167, 0.7411, 0.8884], ["Si", 0.3257, 0.5948, 0.5577], ["O", 0.6539, 0.1389, 0.5442], ["O", 0.7176, 0.6501, 0.7893], ["Ti", 0.4205, 0.3612, 0.5278], ["O", 0.5729, 0.8112, 0.915], ["O", 0.1194, 0.9606, 0.6454], ["Ti", 0.628, 0.9019, 0.6565], ["O", 0.1258, 0.3484, 0.7073], ["O", 0.0467, 0.6094, 0.47], ["O", 0.914, 0.4855, 0.7904], ["O", 0.8967, 0.8337, 0.9783], ["O", 0.5659, 0.248, 0.7159], ["Si", 0.6291, 0.5632, 0.7672], ["O", 0.0764, 0.631, 0.8956], ["O", 0.2491, 0.9528, 0.7105], ["O", 0.6855, 0.6034, 0.8628], ["O", 0.8939, 0.2952, 0.7396], ["O", 0.8064, 0.6349, 0.4828], ["O", 0.3105, 0.5957, 0.8206], ["O", 0.7702, 0.3884, 0.8726], ["O", 0.614, 0.5067, 0.4834], ["O", 0.8653, 0.3383, 0.98], ["Ti", 0.3623, 0.0058, 0.8337], ["O", 0.9315, 0.5081, 0.9313], ["Si", 0.8832, 0.5948, 0.58], ["O", 0.9513, 0.8413, 0.6189], ["Ti", 0.8738, 0.7535, 0.6532], ["Si", 0.1934, 0.2063, 0.5288], ["O", 0.5314, 0.5086, 0.7962], ["O", 0.2541, 0.992, 0.8703], ["O", 0.3975, 0.8099, 0.9746], ["Si", 0.2107, 0.3247, 0.9499], ["O", 0.7052, 0.2113, 0.9067], ["O", 0.9536, 0.0667, 0.6088], ["Ti", 0.085, 0.2162, 0.6105], ["Ti", 0.3808, 0.9805, 0.5292], ["Si", 0.1181, 0.9239, 0.5186], ["O", 0.0007, 0.5508, 0.6003], ["O", 0.13, 0.795, 0.7535], ["O", 0.6982, 0.0461, 0.85], ["Si", 0.6091, 0.1624, 0.937], ["O", 0.1197, 0.2379, 0.8502], ["O", 0.3077, 0.8313, 0.8135], ["O", 0.4759, 0.1878, 0.6372], ["O", 0.56, 0.0431, 0.9175], ["O", 0.902, 0.1749, 0.8432], ["Ti", 0.4402, 0.2556, 0.6839], ["Si", 0.0939, 0.7141, 0.7144], ["O", 0.3206, 0.4714, 0.7491], ["O", 0.5325, 0.8057, 0.6857], ["Si", 0.009, 0.1902, 0.8738]]}, "definitions": "The barrier for holes is the channel's valence edge less the insulator's, and that for electrons is the insulator's conduction edge less the channel's. By our own rule, the glass's valence edge passes over one filled level for every 20 anions, which in oxides usually puts it 0.2 to 0.7 eV under the highest, and with nitrogen can put it further. Its conduction edge passes over up to as many empty levels that are spread over fewer than ten atoms.", "run_times": ["r²SCAN and HSE06 on the channel's crystal in our DFT code (8 atoms): 279 s on 16 vCPUs (AMD EPYC).", "melt, quench and vibrations of the glass with PET-MAD, 6 runs (105 atoms): 3,016 to 3,149 s each on 4 vCPUs (AMD EPYC).", "r²SCAN relaxation of the glass in our DFT code, 6 runs (105 atoms): 225 to 812 s each on 16 vCPUs (AMD EPYC, Intel Xeon).", "levels of the glass in our DFT code, once with HSE06 and twice with dielectric-dependent PBE0, 6 runs (105 atoms): 251 to 456 s each on 16 vCPUs (AMD EPYC, Intel Xeon).", "melt and quench of the insulator on the channel with PET-MAD, 10 runs (250 atoms): 1,207 to 1,949 s each on 16 vCPUs (AMD EPYC).", "r²SCAN relaxation of the stack in our DFT code, 10 runs (250 atoms): 204 to 811 s each on 16 vCPUs (AMD EPYC, Intel Xeon)."]}